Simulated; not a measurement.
{"formula": "GdBiO2I2", "space_group": "P4mm", "property": "one free layer's structure and bands, and the energy to peel it off the crystal", "method": {"name": "r²SCAN+rVV10, with HSE06 for the gap that is marked so", "program": "dft", "known_error": "Layers with moments or a Hubbard U are all but untested against measurement, and in our tests of r²SCAN+rVV10 on others its exfoliation energies lay within the wide scatter of measurements for three crystals and 35% under the one measurement for a fourth, the gaps of 11 monolayers were on average a fifth narrower than tunnelling spectra give on a substrate (which itself narrows them), and the ionisation energies of three dichalcogenides were within 0.15 eV of the usual values on a substrate, so that with the narrow gaps their affinities came out 0.4 to 0.6 eV too large, while wide-gap BN's ionisation energy was 1.5 eV too small. Those tests were all without HSE06."}, "notes": ["A layer's two faces differ, and the crystal's layers all point one way, so the free layer's energy includes that of the field across it, which the crystal lacks.", "The gap is called direct or indirect in the zone of the layer's magnetic cell.", "The layer is polar, so its ionisation energies and affinities are for its lower face and then its upper one, by the heights in its structure.", "The layer's other figures leave out spin–orbit coupling.", "The free layer keeps the order of spins that it has within the crystal, and no other was tried.", "The shortest contact between the crystal's layers is I–I.", "The layer was relaxed with about 14 Å of vacuum between its images, keeping its symmetry, and wasn't tested for distortions or unstable vibrations. Its cell is converged to about 0.3% by its stress, with any steps made between relaxations in fixed cells.", "The space group and the ground state are the bulk crystal's, as are the sizes of the errors in the later notes, though their warnings about the method hold for the layer too.", "The remaining notes are on the crystal's structure and ground state.", "Without spin–orbit coupling, a wide gap in r²SCAN+rVV10 of an oxide of Bi is typically within about 10% of the measured edge of absorption.", "With spin–orbit coupling a gap in r²SCAN+rVV10 is usually too narrow, so it needn't be nearer the real one than the gap without.", "r²SCAN+rVV10 can choose the wrong magnetic order, or give one to a crystal that really has none."], "caution": "Some of these results are doubtful; see the notes after them.", "structure": {"free_layer": {"layer_group_in_its_standard_setting": "p4mm", "cell": {"a": 5.624, "b": 5.624, "gamma": 90.0}, "columns": ["element", "x", "y", "height_Å", "moment_within_its_sphere_μB"], "atoms": [["Gd", 0.0, 0.5, -1.172, -6.86], ["Gd", 0.5, 0.0, -1.172, 6.86], ["Bi", 0.0, 0.0, 1.17, 0.0], ["Bi", 0.5, 0.5, 1.17, 0.0], ["O", 0.25, 0.25, -0.055, 0.0], ["O", 0.25, 0.75, -0.055, 0.0], ["O", 0.75, 0.25, -0.055, 0.0], ["O", 0.75, 0.75, -0.055, 0.0], ["I", 0.0, 0.0, -3.039, 0.0], ["I", 0.5, 0.5, -3.039, 0.0], ["I", 0.0, 0.5, 3.039, 0.0], ["I", 0.5, 0.0, 3.039, 0.0]], "relaxed_in": "r²SCAN+rVV10"}, "bulk_crystal": {"cell": {"a": 3.977, "c": 9.212}, "sites": [["Gd", "1a", 0, 0, 0], ["Bi", "1b", 0.5, 0.5, 0.2542], ["O", "2c", 0.5, 0, 0.1226], ["I", "1a", 0, 0, 0.4579], ["I", "1b", 0.5, 0.5, 0.8003]], "relaxed_in": "r²SCAN+rVV10", "starting_structure": "a calculated one from the Open Quantum Materials Database"}}, "values": {"exfoliation_energy_meV_per_Å2": 17.3, "exfoliation_energy_meV_per_atom": 46, "layer_band_gap_eV": 2.24, "layer_gap_is_direct": false, "layer_least_direct_gap_eV": 2.77, "layer_valence_top_at": "M", "layer_conduction_bottom_at": "Γ", "layer_band_gap_hse06_eV": 2.66, "layer_band_gap_with_spin_orbit_eV": 1.72, "layer_ionisation_energy_eV": [6.11, 6.57], "layer_electron_affinity_eV": [3.88, 4.33], "layer_step_in_vacuum_level_eV": 0.45, "layer_magnetic_order": "antiferromagnetic", "layer_thickness_between_outermost_nuclei_Å": 6.08, "layer_strain_when_freed_percent": 0.0, "layer_spacing_in_the_crystal_Å": 9.21, "shortest_contact_between_layers_Å": 4.23}, "ground_state": {"method": "r²SCAN+rVV10", "program": "dft", "energy_above_hull_meV_per_atom": 12, "magnetic_order": "antiferromagnetic"}, "notes_on_the_results": {"notes": ["Where the edges lie is less sure than the gap, since other valleys may come close.", "In HSE06, by the DFT code, at the same positions and without spin–orbit coupling or a dipole correction, the layer's gap is 2.66 eV. The crystal's gap in HSE06 is 2.59 eV.", "In the DFT code's r²SCAN+rVV10, with no dipole correction, the layer's gap is 1.72 eV with spin–orbit coupling and 2.25 eV without. The run with the coupling was started with the spins along the layer's normal.", "The cell given is the layer's magnetic one, with 2 times the area of its chemical cell."]}, "run_times": {"this_property": ["r²SCAN+rVV10 single point, 4 runs (12 atoms, spin-polarised): from 27 s to 40 s (both of those: 16 k-points, cell with vacuum) on 4 vCPUs (Intel Xeon), summing to 2.2 min.", "r²SCAN+rVV10 relaxation in a fixed cell, 2 runs (12 atoms, 16 k-points, spin-polarised, cell with vacuum): 18 s (4 steps) and 22 s (5 steps) on 16 vCPUs (Intel Xeon).", "r²SCAN+rVV10 single point with band energies, 13 runs (12 atoms, 16 k-points, spin-polarised, cell with vacuum): from 13 s (bands at 15 k-points) to 53 s (bands at 38 k-points) on 16 vCPUs, summing to 5.8 min.", "HSE06 single point with band energies (12 atoms, 16 k-points, bands at 2 k-points, spin-polarised, cell with vacuum): 1.8 min on 16 vCPUs (Intel Xeon).", "PBEsol+U single point, 2 runs (12 atoms, spin-polarised): 9 s (8 k-points) and 20 s (9 k-points, cell with vacuum) on 4 vCPUs (Intel Xeon).", "HSE06 single point, 3 runs (12 atoms, spin-polarised): from 31 s (32 k-points) to 56 s (16 k-points, cell with vacuum) on 16 vCPUs (Intel Xeon), summing to 2.0 min.", "r²SCAN+rVV10+SOC single point with band energies, 2 runs (12 atoms, 16 k-points, cell with vacuum): 38 s (with a search for the band edges over many further k-points) and 58 s (bands at 11 k-points) on 16 vCPUs (Intel Xeon).", "Together these used 3.4 vCPU-hours."]}}